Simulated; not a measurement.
{"molecule": "ZrClBr2", "what": "The cross section and rate for the ionisation of dibromochlorozirconium by electrons, with its polarisability, in the gas", "formula": "Br2ClZr", "about": "Each species is calculated as one molecule in vacuum, in its lowest form found. Molecules are chosen to fill series, and some have never been made.", "series": ["The ions of MClBr2, in the gas", "The ions of ZrBr2X, in the gas", "The ions of ZrClX2, in the gas", "The ions of ZrClₙBr2, in the gas", "The ions of ZrCl₃₋ₙBrₙ, in the gas", "The ions of ZrClBrₙ, in the gas"], "method": {"structure": "The lowest form found of the neutral, a doublet, from starts that the learned potential OrbMol-v2 proposed. It was relaxed in ωB97X-D3(BJ), in PySCF.", "cross_section": "The binary-encounter-Bethe (BEB) model of Kim and Rudd (Phys. Rev. A 50, 3954), a formula with no fitted constant, on the binding and kinetic energies of Hartree–Fock orbitals from PySCF 2.15.1. Those are in def2-TZVP. The level with the largest share (99%) of the orbital that ωB97X-D3(BJ)'s ion lacks is moved to ωB97M-V's vertical ionisation energy, as is any that lies above that, and the others keep Hartree–Fock's energies, which are often too deep. The rates depend strongly on those levels, so they're rougher than the peak. It's the total over all the ions that a collision gives, but leaves out excitation followed by autoionisation. Orbitals of like energies are listed together. Atoms beyond Ne have that basis uncontracted, and SBKJC core potentials, after Huo and Kim (Chem. Phys. Lett. 319, 576). Ionisation from those cores is left out.", "on_G₀W₀'s_levels": "The same sum, on ωB97X-D3(BJ)'s orbitals in that basis, with their binding energies from PySCF's G₀W₀ (density-fitted, by analytic continuation), and with no level moved. Each estimates a band of the photoelectron spectrum, without spin–orbit coupling, though beyond about 20 eV a real band often breaks up into satellites. Levels that DFT puts deeper than 40 eV only keep DFT's energies, and are marked so. A level's make-up is Löwdin's, in the free atoms' orbitals. Each spin has levels of its own, which only roughly stand for the ion's multiplets.", "dipole_and_polarisability": "ωB97M-V without its VV10 term, in PySCF, with all electrons in x2c-TZVPPall and diffuse functions. The polarisability is the electronic part alone, from the dipole in small static fields."}, "checks_against_measurements": ["On 1 measured peak cross section of a transition metal's compound, BEB on Hartree–Fock's levels is off by 0.30 Å² (2.0%), but that is too few to judge. BEB on G₀W₀'s levels is off by 9.7%.", "The rates, and the cross sections away from the peak, aren't checked.", "On 23 measured first photoelectron bands of transition metals' compounds (mostly closed shells), G₀W₀ is off by a mean of 0.25 eV (2.6%) and at most 0.7 eV, which passes the limit of 5% that was set beforehand. Their deeper levels aren't checked.", "On 16 measured polarisabilities (of hydrides, halides, three metallocenes and OsO4), ωB97M-V is off by a mean of 0.31 Å³ (3.6%), which passes the limit of 6% that was set beforehand, as do its trends. It had no case like this one, so this counts as unchecked."], "vertical_ionisation_energy_eV": {"ωB97M-V": 7.98, "PBE0-D3(BJ)": 7.9, "r²SCAN-D4": 7.85, "B2GP-PLYP-D3(BJ)": 7.85, "CCSD(T)": 7.92}, "Hartree–Fock_orbitals_[binding_eV,kinetic_eV,electrons]": [[9.7, 32.3, 1, "moved to the ionisation energy"], [11.7, 18.2, 2], [12.1, 17.4, 6], [12.7, 22.0, 2], [13.3, 21.7, 4], [13.5, 21.7, 2], [14.4, 24.8, 2], [27.9, 14.5, 4], [29.4, 15.9, 2], [41.7, 42.1, 1], [42.9, 40.2, 2], [43.7, 40.5, 3], [70.5, 27.7, 2]], "BEB_cross_section_Å²": {"8 eV": 0.00227, "10 eV": 0.232, "12 eV": 0.486, "15 eV": 2.74, "20 eV": 6.72, "30 eV": 11.2, "50 eV": 14.4, "70 eV": 14.8, "100 eV": 14.0, "200 eV": 10.7, "500 eV": 6.06, "1000 eV": 3.63}, "its_peak": {"eV": 65, "Å²": 14.8}, "BEB_rate_coefficient_for_Maxwellian_electrons_m³_per_s": {"kT = 2 eV": {"value": 4.7e-16, "with_the_methods'_highest_and_lowest_ionisation_energies": [4.7e-16, 4.9e-16]}, "kT = 3 eV": {"value": 3.7e-15, "with_the_methods'_highest_and_lowest_ionisation_energies": [3.7e-15, 3.8e-15]}, "kT = 5 eV": {"value": 2.3e-14, "with_the_methods'_highest_and_lowest_ionisation_energies": [2.3e-14, 2.4e-14]}, "kT = 10 eV": {"value": 1.1e-13, "with_the_methods'_highest_and_lowest_ionisation_energies": [1.1e-13, 1.2e-13]}}, "on_G₀W₀'s_levels": {"G₀W₀_levels_[binding_eV,kinetic_eV,electrons,make-up]": [[8.1, 31.7, 1, "73% Zr 4d, 21% Zr 5s"], [11.1, 18.6, 2, "93% Br 4p"], [11.5, 17.9, 6, "89% Br 4p"], [11.9, 22.3, 2, "60% Br 4p, 37% Cl 3p"], [12.5, 21.5, 2, "74% Br 4p"], [12.5, 22.4, 3, "76% Cl 3p"], [12.7, 22.2, 1, "48% Cl 3p, 30% Br 4p"], [13.4, 24.7, 2, "72% Cl 3p"], [23.8, 14.8, 4, "89% Br 4s"], [24.7, 15.7, 2, "84% Cl 3s"], [38.0, 40.7, 3, "98% Zr 4p"], [38.6, 40.5, 3, "98% Zr 4p"], [62.3, 27.9, 2, "98% Zr 4s", "DFT's"]], "BEB_cross_section_Å²": {"10 eV": 0.215, "12 eV": 0.742, "15 eV": 3.64, "20 eV": 7.93, "30 eV": 12.9, "50 eV": 16.2, "70 eV": 16.4, "100 eV": 15.5, "200 eV": 11.7, "500 eV": 6.6, "1000 eV": 3.93}, "its_peak": {"eV": 63, "Å²": 16.5}, "BEB_rate_coefficient_for_Maxwellian_electrons_m³_per_s": {"kT = 2 eV": 5.8e-16, "kT = 3 eV": 4.6e-15, "kT = 5 eV": 2.8e-14, "kT = 10 eV": 1.3e-13}, "agreement": "Its first level, at 8.09 eV, is 1% above ωB97M-V's vertical ionisation energy without its spin–orbit shift. Its peak is 12% above that on Hartree–Fock's levels, and its rate at kT = 3 eV is 24% above theirs."}, "in_ωB97M-V": {"dipole_moment_D": 0.04, "mean_polarisability_Å³": 15.0}, "atoms_in_ωB97X-D3(BJ)_Å": "Zr 0.000 0.000 0.000; Cl 0.531 -2.261 0.115; Br -2.248 0.699 -0.755; Br 1.688 1.694 0.624", "run_times": ["ωB97X-D3(BJ) relaxations of a neutral species, with its vibrations, and its single points in four functionals and with spin–orbit coupling, and its ions at that structure, its Hartree–Fock orbitals and its dipole in small fields, in PySCF (4 atoms): 1,439 s on 4 vCPUs (AMD EPYC).", "ωB97X-D3(BJ) single points of a neutral and its cation, with the neutral's Hartree–Fock orbitals and G0W0 levels, in PySCF (4 atoms): 194 s on 4 vCPUs (Intel Xeon)."]}